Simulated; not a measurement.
{"formula": "BaSm2CoO5", "space_group": "Immm", "property": "refractive index and optical absorption", "method": {"name": "r²SCAN+U by independent particles, moved to HSE06's gap, without excitons, local fields, phonons or spin–orbit coupling", "program": "our DFT code", "known_error": "We have no test on magnets or with 4f electrons held in the core, and in our tests on 54 other crystals with direct gaps over 1.2 eV, it missed the refractive index measured below the gap by 3% on average."}, "notes": ["In a magnet one shift for all transitions is crude, and those within an ion's own shell, which colour many such crystals, are missing. The 4f electrons of Sm are held in the core, so every transition from or to them is missing, and the real crystal can absorb light below these onsets.", "The onsets share the error of HSE06's gap. In our tests on 44 magnetic insulators of 3d metals, HSE06 missed the measured gap, mostly an edge of absorption, by 0.7 eV on average, and was usually too wide.", "The remaining notes are on the crystal's structure and ground state.", "Sm is calculated as trivalent, with its 4f electrons held in the core, so their moment and levels are left out. Its PAW file is pslibrary's, regenerated with an added f projector that was set by agreement with VASP.", "Sm's empty 4f level may really lie below the conduction band, and narrow the gap.", "In our tests on oxides, the gap in r²SCAN with a U missed measured ones by 0.5 eV on average, and was about as often too wide as too narrow.", "r²SCAN+U can choose the wrong magnetic order, or give one to a crystal that really has none."], "caution": "Some of these results are doubtful; see the notes after them.", "values": {"refractive_index_at_long_wavelengths": 2.05, "electronic_permittivity": 4.21, "refractive_index_at_589_nm": 2.1, "refractive_index_at_589_nm_by_polarisation": {"along a": 2.11, "along b": 2.08, "along c": 2.1}, "birefringence_at_long_wavelengths": 0.026, "birefringence_at_589_nm": 0.032, "abbe_number": 32, "onset_of_direct_absorption_at_1_per_μm_eV": 3.82, "onset_above_band_gap_eV": 0.73, "onset_of_direct_absorption_at_10_per_μm_eV": 5.14, "direct_absorption_at_589_nm_per_μm": 0, "efficiency_of_an_ideal_solar_cell_0.5_μm_thick_by_direct_absorption_percent": 0.5}, "structure": {"cell": {"a": 3.79, "b": 5.889, "c": 11.718}, "sites": [["Ba", "2a", 0, 0, 0], ["Sm", "4j", 0.5, 0, 0.2969], ["Co", "2c", 0.5, 0.5, 0], ["O", "2d", 0.5, 0, 0.5], ["O", "8l", 0, 0.2421, 0.3523]], "relaxed_in": "r²SCAN+U (U = 2.3 eV on Co)", "starting_structure": "a measured one from the Crystallography Open Database"}, "ground_state": {"method": "r²SCAN+U", "program": "our DFT code", "energy_above_hull_meV_per_atom": 0, "magnetic_order_without_4f_moments": "antiferromagnetic"}, "notes_on_the_results": {"notes": ["Every transition is moved up by 0.80 eV, which makes the least direct gap 3.09 eV, as in HSE06. That is also its band gap.", "The transition across r²SCAN+U's least direct gap is forbidden or nearly so: its Kane energy 2|p|²/m is under 0.01 eV. No transition at that point up to 3.0 eV higher has a mean Kane energy of 1 eV.", "Direct absorption that is under 1 per μm, but can still matter in a thick piece, begins at the least direct gap of 3.09 eV.", "Some polarisation reaches 1 per μm at 3.70 eV, and at 3.92 eV all of them do, a spread of 0.22 eV. By axis, it is first reached at 3.70 eV along a, 3.92 eV along b and 3.78 eV along c.", "Up to 10 eV, the mean ε₂, smoothed, has a peak of 6.5 at 9.0 eV.", "Sunlight (AM1.5G) offers 1.4 mA/cm² above the band gap of 3.09 eV, of which a film 500 nm thick on a mirror, with no reflection at its front, absorbs 0.2. With only the radiative loss of a perfect absorber with that gap, a film's efficiency would be 0.5%.", "The order of its spins splits polarisations that the given structure makes alike, so the spread of the onsets is unsure, and the birefringence may owe something to that order."]}, "run_times": {"this_property": ["Our DFT code, HSE06 single point with band energies (18 atoms, 30 k-points, bands at 4 k-points, spin-polarised): 4.6 min on 16 vCPUs (AMD EPYC).", "Our DFT code, r²SCAN+U single point with independent-particle optics, 2 runs (18 atoms, 162 k-points, spin-polarised): 34 s (1 k-point for the optics, 67 empty bands) and 15 min (96 empty bands) on 16 vCPUs (AMD EPYC).", "Together these used 5.4 vCPU-hours."]}}